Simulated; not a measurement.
{"material": "Pm-3m YMg(100) on I4/mcm CuAl₂(101)", "family": "joints between two conductors", "design": {"substrate": "CuAl2", "film": "YMg", "fit": 1}, "method": "One abrupt interface between two stoichiometric slabs in vacuum, at 0 K, with the film strained to the substrate. Indices are on the axes of each space group's standard setting. Each crystal was relaxed beforehand in r²SCAN+rVV10 in VASP. The learned potential PET-MAD ranked its faces and endings, and with D3 chose the arrangement, and but for magnetic metals and some other magnets set the film's thinning and inner displacements and each slab's far face, which DFT holds as they are. r²SCAN+rVV10 in our DFT code (PAW, 480 eV, dipole correction) relaxed up to 6 Å on each side of the interface, and the same atoms of each slab alone, for up to three pairs of endings. The values are those of the pair with the highest work of separation less the cost of its two cuts, which is the potential's less what the bare slabs gain in DFT.", "check_against_measurements": {"summary": "The works were compared with published values for 30 pairs. The 6 pairs of solid elements, whose values rest on estimated surface energies, were 0.27 J/m² off (root mean square), but the 24 of a metal on a carbide, nitride or boride, mostly measured as liquid drops and then raised by 28% (the median by which the solid metals' calculated surface energies exceed their liquids' measured surface tensions), were 1.3 J/m² too high on average, and their differences hardly beat predicting none (1.15 against 1.26 J/m²). The work functions of 41 faces, nearly all of elements, were 0.31 eV off, and 0.11 eV too low on average. Works between other compounds, and the distance, are unchecked. About a fifth of the library was added after this comparison: most of its magnets, ordered alloys and semimetals, every crystal of over 24 atoms, and those with Pr, Nd or a noble gas.", "properties": {"work of separation": {"bar": "missed, with an error in a change of 1.18 J/m², against a bar of 0.45 and 1.44 for predicting no change", "least_change_taken_as_resolved": "1.45 J/m²"}, "contact potential": {"bar": "missed, with an error in a change of 0.41 eV, against a bar of 0.30 and 0.82 for predicting no change", "least_change_taken_as_resolved": "0.45 eV"}}}, "warnings": ["Nothing tests how far the two crystals would react in time, or whether this interface could be grown. Other faces, endings or oxygen contents can give very different values."], "caution": "Some of these results are doubtful; see the notes after them.", "substrate": {"formula": "CuAl2", "space_group": "I4/mcm", "lattice_lengths_A": [5.99, 5.99, 4.791], "face": "(101)", "cells_in_the_ending": 1, "outer_planes_before_relaxing": "Al, Cu at 0.3 Å, Al at 0.7 Å, Al at 1.9 Å", "on_the_relaxed_bare_face": "each element's outermost atom lies at a depth of 0.0 Å for Al and 0.3 Å for Cu", "bare_work_function_eV": 4.68}, "film": {"formula": "YMg", "space_group": "Pm-3m", "lattice_lengths_A": [3.802, 3.802, 3.802], "face": "(100)", "cells_in_the_ending": 1, "outer_planes_before_relaxing": "Y, Mg at 1.9 Å", "on_the_relaxed_bare_face": "each element's outermost atom lies at a depth of 0.0 Å for Y and 1.8 Å for Mg", "note": "The lattice lengths are the unstrained crystal's, and the bare levels the strained film's.", "bare_work_function_eV": 3.03}, "fit": "8 cells of YMg(100) on 5 of CuAl₂(101), with [001] along [10-1], in 114.9 Å² and 169 atoms; the film is strained by +0.9% and −1.5% in the plane and +0.5% along its normal", "values": {"work_of_separation_J_per_m2": 2.57, "shortest_distance_across_A": 2.67, "contact_potential_eV": -1.65}, "standard_errors": {}, "definitions": {"work_of_separation_J_per_m2": "The energy to part the interface into two relaxed slabs, with the film still strained.", "shortest_distance_across_A": "The shortest distance between an atom of the substrate and one of the film.", "contact_potential_eV": "The film's work function less the substrate's, on the bare faces that join."}, "search": ["the learned potential PET-MAD, with D3's dispersion, relaxed 32 placings of 2 pairs of endings, and has a work of separation of 2.77 J/m² for this one", "CuAl₂ ends, before relaxing and in one cell of its face, in Al, Cu at 0.3 Å, Al at 0.7 Å, Al at 1.9 Å", "YMg ends, before relaxing and in one cell of its face, in Y, Mg at 1.9 Å"], "other_endings": ["in the same DFT with YMg ending in Mg, Y at 1.9 Å, which ranks 0.73 J/m² behind: contact potential −1.10 eV and work of separation 1.84 J/m², with a bare work function of 3.58 eV for YMg and Mg–Cu nearest across (its joined cell's furthest atom, of Al, moved 0.92 Å)"], "bonding": "shortest distance across 2.67 Å (Y–Cu, the film's atom first); contacts within 1.17 times their covalent radii and 0.7 Å of both atoms' shortest: Y–Cu 7.8 per nm² at 2.67–3.36 Å, Y–Al 27.0 per nm² at 2.95–3.63 Å, Mg–Al 0.9 per nm² at 3.00 Å", "structure": {"cell_A": [[6.045, 4.721, 0.0], [-12.239, 9.442, 0.0], [0.0, 0.0, 40.32]], "symbols": "Al Cu Al Al Cu Al Al Cu Al Al Cu Al Al Cu Al Al Cu Al Al Cu Al Al Cu Al Al Cu Al Al Cu Al Al Cu Al Al Cu Al Al Cu Al Al Cu Al Al Cu Al Al Cu Al Al Cu Al Al Cu Al Al Cu Al Al Cu Al Al Cu Al Al Cu Al Al Cu Al Al Cu Al Al Cu Al Al Cu Al Al Cu Al Al Cu Al Al Cu Al Al Cu Al Al Cu Al Al Cu Al Al Cu Al Al Cu Al Al Cu Al Mg Y Mg Y Mg Y Mg Y Mg Y Mg Y Mg Y Mg Y Mg Y Mg Y Mg Y Mg Y Mg Y Mg Y Mg Y Mg Y Mg Y Mg Y Mg Y Mg Y Mg Y Mg Y Mg Y Mg Y Mg Y Mg Y Mg Y Mg Y Mg Y Mg Y Mg Y Mg Y", "substrate_atoms": 105, "positions_from_the_learned_potential_A": [[-5.24, 13.19, 6.63], [-5.6, 10.81, 6.83], [-3.15, 11.42, 7.2], [-9.27, 9.18, 8.39], [-6.86, 9.81, 8.75], [-5.67, 12.0, 9.11], [-3.3, 11.39, 10.26], [-8.08, 8.88, 10.62], [-5.65, 9.55, 10.95], [-5.68, 11.97, 12.13], [-9.29, 7.94, 12.47], [-3.17, 10.14, 12.81], [-5.69, 9.55, 13.97], [-4.47, 11.76, 14.37], [-8.1, 7.67, 14.68], [-3.31, 10.11, 15.76], [-5.73, 10.82, 16.21], [-10.29, 8.24, 16.75], [-7.85, 7.34, 18.18], [-7.02, 9.69, 18.07], [-4.56, 10.48, 18.41], [-1.55, 8.47, 6.63], [-1.91, 6.09, 6.83], [0.54, 6.7, 7.2], [-5.58, 4.46, 8.39], [-3.17, 5.09, 8.75], [-1.99, 7.28, 9.11], [0.39, 6.67, 10.26], [-4.4, 4.16, 10.62], [-1.96, 4.83, 10.95], [-1.99, 7.25, 12.13], [0.44, 7.94, 12.47], [0.52, 5.42, 12.81], [-2.0, 4.83, 14.0], [-0.73, 6.95, 14.36], [1.71, 7.69, 14.65], [0.5, 5.42, 16.01], [-1.95, 6.0, 16.36], [-0.74, 8.21, 16.43], [1.91, 7.9, 17.43], [-3.52, 5.57, 18.24], [-1.69, 7.41, 18.97], [-6.41, 8.47, 6.63], [-6.78, 6.09, 6.83], [-4.32, 6.7, 7.2], [-4.4, 9.18, 8.39], [-1.99, 9.81, 8.75], [-6.85, 7.28, 9.11], [-4.48, 6.67, 10.26], [-3.22, 8.88, 10.62], [-0.78, 9.55, 10.95], [-6.86, 7.25, 12.13], [-4.42, 7.94, 12.47], [-4.34, 5.42, 12.81], [-0.83, 9.51, 13.95], [-5.66, 6.99, 14.33], [-3.16, 7.6, 14.55], [-4.45, 5.41, 15.84], [-6.94, 5.98, 16.17], [-5.97, 8.28, 16.45], [-3.53, 7.77, 17.14], [-2.26, 9.62, 17.96], [-5.87, 5.1, 18.41], [2.14, 3.75, 6.63], [-10.47, 10.81, 6.83], [-8.01, 11.42, 7.2], [4.15, 4.46, 8.39], [-11.72, 9.81, 8.75], [1.7, 2.56, 9.11], [-8.16, 11.39, 10.26], [-6.91, 13.6, 10.62], [-10.51, 9.55, 10.95], [1.69, 2.53, 12.13], [-8.11, 12.67, 12.47], [-8.03, 10.14, 12.81], [-10.54, 9.55, 14.05], [2.94, 2.32, 14.35], [-6.88, 12.45, 14.7], [-8.1, 10.13, 15.84], [1.76, 1.39, 16.22], [3.2, 3.63, 16.65], [-6.71, 12.32, 18.1], [0.52, 0.41, 18.09], [-9.27, 10.79, 18.45], [-2.73, 3.75, 6.63], [2.95, 6.09, 6.83], [-0.64, 1.98, 7.2], [-0.71, 4.46, 8.39], [1.69, 5.09, 8.75], [-3.16, 2.56, 9.11], [-0.79, 1.95, 10.26], [0.47, 4.16, 10.62], [2.9, 4.83, 10.95], [-3.17, 2.53, 12.13], [-0.74, 3.22, 12.47], [-0.66, 0.7, 12.81], [2.88, 4.83, 14.01], [-1.89, 2.3, 14.31], [0.56, 3.03, 14.68], [-0.64, 0.7, 15.88], [2.98, 6.09, 16.17], [-1.59, 3.57, 16.46], [0.76, 3.03, 17.86], [1.74, 5.37, 18.14], [-1.85, 1.63, 18.38], [-2.54, 2.04, 33.69], [3.15, 4.1, 31.74], [-2.54, 2.04, 29.82], [3.14, 4.11, 27.93], [-2.54, 2.04, 26.02], [3.12, 4.18, 24.11], [-2.41, 2.11, 22.15], [3.19, 4.0, 20.11], [0.48, 4.4, 33.69], [0.12, 1.74, 31.74], [0.48, 4.4, 29.82], [0.12, 1.75, 27.93], [0.48, 4.4, 26.02], [0.12, 1.76, 24.2], [0.52, 4.44, 22.21], [0.33, 1.61, 20.58], [-4.84, 4.99, 33.69], [0.84, 7.05, 31.74], [-4.84, 4.99, 29.82], [0.84, 7.06, 27.93], [-4.85, 4.99, 26.02], [0.83, 7.13, 24.0], [-4.69, 5.15, 22.03], [1.11, 7.23, 20.22], [-1.82, 7.35, 33.69], [-2.18, 4.69, 31.74], [-1.82, 7.35, 29.82], [-2.18, 4.7, 27.93], [-1.82, 7.35, 26.02], [-2.17, 4.69, 24.1], [-1.9, 7.08, 21.9], [-1.31, 4.51, 19.5], [-7.15, 7.94, 33.69], [-1.46, 10.01, 31.74], [-7.15, 7.94, 29.82], [-1.46, 10.01, 27.93], [-7.15, 7.94, 26.02], [-1.45, 9.94, 24.13], [-7.16, 7.96, 22.38], [-1.77, 10.06, 20.65], [-4.12, 10.3, 33.69], [-4.49, 7.64, 31.74], [-4.13, 10.3, 29.82], [-4.49, 7.65, 27.93], [-4.13, 10.3, 26.02], [-4.43, 7.62, 24.07], [-4.32, 10.29, 22.36], [-4.84, 7.72, 19.87], [-9.45, 10.89, 33.69], [-9.81, 8.23, 31.74], [-9.45, 10.89, 29.82], [-9.81, 8.24, 27.93], [-9.45, 10.89, 26.02], [-9.83, 8.2, 24.12], [-9.41, 10.9, 22.45], [-9.98, 8.24, 20.15], [-6.43, 13.25, 33.69], [-6.79, 10.6, 31.74], [-6.43, 13.25, 29.82], [-6.79, 10.6, 27.93], [-6.43, 13.25, 26.02], [-6.82, 10.59, 24.29], [-6.47, 13.19, 22.38], [-6.92, 10.56, 20.61]], "relaxed_positions_A": [[-5.24, 13.19, 6.63], [-5.6, 10.81, 6.83], [-3.15, 11.42, 7.2], [-9.27, 9.18, 8.39], [-6.86, 9.81, 8.75], [-5.67, 12.0, 9.11], [-3.3, 11.39, 10.26], [-8.08, 8.88, 10.62], [-5.65, 9.55, 10.95], [-5.68, 11.97, 12.13], [-9.29, 7.94, 12.47], [-3.17, 10.14, 12.81], [-5.68, 9.57, 13.97], [-4.46, 11.78, 14.35], [-8.09, 7.7, 14.68], [-3.28, 10.13, 15.77], [-5.68, 10.85, 16.21], [-10.25, 8.27, 16.73], [-7.88, 7.41, 18.07], [-6.95, 9.72, 18.04], [-4.5, 10.46, 18.39], [-1.55, 8.47, 6.63], [-1.91, 6.09, 6.83], [0.54, 6.7, 7.2], [-5.58, 4.46, 8.39], [-3.17, 5.09, 8.75], [-1.99, 7.28, 9.11], [0.39, 6.67, 10.26], [-4.4, 4.16, 10.62], [-1.96, 4.83, 10.95], [-1.99, 7.25, 12.13], [0.44, 7.94, 12.47], [0.52, 5.42, 12.81], [-1.98, 4.84, 14.0], [-0.71, 6.98, 14.34], [1.73, 7.71, 14.65], [0.53, 5.41, 15.97], [-1.89, 6.06, 16.31], [-0.69, 8.25, 16.41], [1.9, 7.88, 17.44], [-3.41, 5.52, 18.19], [-1.61, 7.41, 18.97], [-6.41, 8.47, 6.63], [-6.78, 6.09, 6.83], [-4.32, 6.7, 7.2], [-4.4, 9.18, 8.39], [-1.99, 9.81, 8.75], [-6.85, 7.28, 9.11], [-4.48, 6.67, 10.26], [-3.22, 8.88, 10.62], [-0.78, 9.55, 10.95], [-6.86, 7.25, 12.13], [-4.42, 7.94, 12.47], [-4.34, 5.42, 12.81], [-0.83, 9.54, 13.94], [-5.65, 7.01, 14.32], [-3.16, 7.66, 14.57], [-4.41, 5.43, 15.84], [-6.89, 6.02, 16.18], [-5.85, 8.32, 16.44], [-3.45, 7.77, 17.17], [-2.18, 9.65, 17.95], [-5.77, 5.09, 18.42], [2.14, 3.75, 6.63], [-10.47, 10.81, 6.83], [-8.01, 11.42, 7.2], [4.15, 4.46, 8.39], [-11.72, 9.81, 8.75], [1.7, 2.56, 9.11], [-8.16, 11.39, 10.26], [-6.91, 13.6, 10.62], [-10.51, 9.55, 10.95], [1.69, 2.53, 12.13], [-8.11, 12.67, 12.47], [-8.03, 10.14, 12.81], [-10.53, 9.56, 14.04], [2.96, 2.33, 14.34], [-6.88, 12.47, 14.7], [-8.07, 10.16, 15.85], [1.79, 1.4, 16.21], [3.2, 3.63, 16.65], [-6.69, 12.35, 18.04], [0.54, 0.43, 18.09], [-9.26, 10.75, 18.43], [-2.73, 3.75, 6.63], [2.95, 6.09, 6.83], [-0.64, 1.98, 7.2], [-0.71, 4.46, 8.39], [1.69, 5.09, 8.75], [-3.16, 2.56, 9.11], [-0.79, 1.95, 10.26], [0.47, 4.16, 10.62], [2.9, 4.83, 10.95], [-3.17, 2.53, 12.13], [-0.74, 3.22, 12.47], [-0.66, 0.7, 12.81], [2.88, 4.83, 14.0], [-1.87, 2.32, 14.32], [0.56, 3.02, 14.67], [-0.62, 0.72, 15.9], [3.01, 6.1, 16.17], [-1.63, 3.61, 16.48], [0.74, 3.03, 17.79], [1.73, 5.37, 18.14], [-1.85, 1.65, 18.4], [-2.5, 2.04, 33.71], [3.19, 4.11, 31.76], [-2.5, 2.04, 29.84], [3.19, 4.11, 27.96], [-2.5, 2.05, 26.05], [3.17, 4.18, 24.14], [-2.38, 2.08, 22.2], [3.2, 4.0, 20.09], [0.53, 4.4, 33.71], [0.16, 1.75, 31.76], [0.53, 4.41, 29.84], [0.16, 1.75, 27.96], [0.52, 4.41, 26.05], [0.17, 1.76, 24.22], [0.58, 4.44, 22.26], [0.34, 1.6, 20.57], [-4.8, 4.99, 33.71], [0.88, 7.06, 31.76], [-4.8, 5.0, 29.84], [0.88, 7.06, 27.96], [-4.8, 5.0, 26.05], [0.86, 7.12, 24.05], [-4.7, 5.16, 22.07], [1.18, 7.26, 20.25], [-1.78, 7.35, 33.71], [-2.14, 4.7, 31.76], [-1.78, 7.36, 29.84], [-2.14, 4.7, 27.96], [-1.78, 7.36, 26.05], [-2.15, 4.68, 24.11], [-1.86, 7.12, 21.94], [-1.19, 4.55, 19.55], [-7.1, 7.94, 33.71], [-1.42, 10.01, 31.76], [-7.11, 7.95, 29.84], [-1.42, 10.01, 27.96], [-7.11, 7.95, 26.05], [-1.41, 9.94, 24.15], [-7.11, 7.96, 22.38], [-1.74, 10.11, 20.63], [-4.08, 10.3, 33.71], [-4.44, 7.65, 31.76], [-4.08, 10.31, 29.84], [-4.44, 7.65, 27.96], [-4.09, 10.31, 26.05], [-4.39, 7.65, 24.09], [-4.28, 10.3, 22.35], [-4.81, 7.7, 19.86], [-9.41, 10.89, 33.71], [-9.77, 8.24, 31.76], [-9.41, 10.9, 29.84], [-9.77, 8.24, 27.96], [-9.41, 10.9, 26.05], [-9.78, 8.21, 24.11], [-9.38, 10.91, 22.44], [-9.95, 8.26, 20.14], [-6.39, 13.26, 33.71], [-6.75, 10.6, 31.76], [-6.39, 13.26, 29.84], [-6.75, 10.6, 27.96], [-6.39, 13.26, 26.05], [-6.78, 10.6, 24.3], [-6.44, 13.19, 22.39], [-6.88, 10.54, 20.59]], "largest_force_eV_per_A": 0.028}, "notes_on_the_results": {"warnings": ["The joined cell has rearranged, moving an atom of Al in CuAl₂ by 1.9 Å and an atom of Y in YMg by 1.2 Å, and another search could end elsewhere."]}, "run_times": ["structure search with the learned potential PET-MAD and D3 (169 atoms): 189 s on 16 vCPUs (Intel Xeon).", "r²SCAN+rVV10 relaxation of a slab in our DFT code, 5 runs (64 to 169 atoms): 61 to 390 s each on 16 vCPUs (AMD EPYC, Intel Xeon).", "r²SCAN+rVV10 single point of a slab in our DFT code, 5 runs (64 to 169 atoms): 39 to 234 s each on 16 vCPUs (AMD EPYC)."]}